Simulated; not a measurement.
{"step": "CH3NCH* → CH3N* + CH*", "face": "HfSi(210)", "about": "Part of a network of reactions for the thermal atomic layer deposition of HfSi on itself. The slab was cut from the crystal at rev-vdW-DF2's lattice (a = 6.878, b = 3.778, c = 5.234 Å), and is 6.0 Å thick, with its lowest 42% of atoms held and Si outermost. In rev-vdW-DF2 it had the lowest surface energy of 39 endings of 9 low-index faces that aren't polar, each in its smallest cell, at chemical potentials midway between those of the film's equilibria with its two neighbouring solids. In rev-vdW-DF2's tests of this slab with Cl, CO and an adatom, a finer k-mesh than the energies' moved an energy of adsorption by up to 0.004 eV (0.2%), a wider cell (where the site was the same) by 0.009 eV (0.5%), and more held layers by 0.07 eV (4.1%), where the percentages are of those energies' mean size.", "method": "Plane-wave PAW DFT in our DFT code. rev-vdW-DF2 made the structures and vibrations, from starts that learned potentials proposed, and r²SCAN+rVV10, optB88-vdW and RPBE are single points on those structures. optB88-vdW is close kin to rev-vdW-DF2, so their agreement shows little, and RPBE has no dispersion, so it binds large fragments too weakly. A star marks what is adsorbed. Each fragment is alone in its cell on a clean face, where a film that grows is crowded and rough. Energies are electronic, with no zero-point energy unless they say so. The slab is Hf24Si24, with its lowest 20 atoms held, in a cell of 1.07 nm² by 22.5 Å, with a dipole correction. Its k-mesh is 2×2 shifted for structures and 3×3 for energies, which are extrapolated from a Gaussian smearing of 0.2 eV. Each energy had a search for lower electronic states. rev-vdW-DF2's also tested for a magnet, and the other methods have spin only where it found one. Wavenumbers are with the slab held still, so by the reduced mass the stretch of a bond to one of its atoms is too low, by up to about half where that atom is much the lighter. Reactants and products are each at their lowest found, and apart, from runs that aren't among those timed here. Atoms count as bonded within 1.22 times the sum of their covalent radii plus 0.1 Å, and hollows of different stacking aren't told apart.", "search": "The learned potential PET-MAD began 18 scans and 40 guesses with the bonds half made, and refined the lowest, which it also tried at 24 other places. Another learned potential climbed from 32 copies of the lowest tops. DFT tried 3 of the lowest paths, and a lower one may exist. Moves between sites and conformers are taken to be faster than the step. One calculator jumped between all these structures, which is the likely cause of any warning on its trajectory's energy.", "known_errors": ["Against 15 barriers of small molecules on Ru, Rh, Ir and NiAl, derived from measurements (three are those of functionals that match molecular beams, one of them RPBE), the mean absolute error was 0.41 eV (46% of the mean size) in rev-vdW-DF2, 0.50 (55%) in r²SCAN+rVV10, 0.35 (39%) in optB88-vdW and 0.16 (18%) in RPBE. On average rev-vdW-DF2 put the 7 from the gas 0.56 eV (77%) too low, the 5 splittings on the surface 0.29 eV (31%) too low and the 3 recombinations 0.28 eV (22%) too high. In rev-vdW-DF2, 29 differences between them of over 0.2 eV (0.87 on average) were 58% off, and 86% had the right sign. So rev-vdW-DF2 missed our pass mark (0.2 eV and 25%, with differences under 50% off and 85% right in sign). RPBE met it. Trends between faces are barely tested. No measured case had a halogen, a precursor or a large ligand, or was on Mo or a silicide.", "A random 162 steps were searched again on PET-MAD alone, about three times as hard and from another seed. In rev-vdW-DF2 its top was over 0.1 eV lower (about 14% of a typical barrier) in 24, and that much higher in 11. Only 10 of the lower ones were converged saddles that lead to the products, and those were at most 0.5 eV lower.", "As a test of the program alone, VASP made r²SCAN+rVV10 single points on the same structures for 1099 steps of smaller fragments without spin. Its barriers differed from our DFT code's by a mean 0.004 eV (0.6% of their mean size), and by at most 0.03."], "outcome": "The top is a saddle that was converged on DFT's forces, with a negative curvature along its mode. DFT relaxations from its two sides gave the structures before and after it. Those could stop at 0.05 eV/Å, so either may be a shelf and no true minimum.", "top_above_the_reactants_eV": {"rev-vdW-DF2": 0.99, "r²SCAN+rVV10": 1.03, "optB88-vdW": 0.98, "RPBE": 1.08, "range": "0.10 eV, 10% of their mean size (0.05 eV without RPBE)"}, "reaction_energy_eV": {"rev-vdW-DF2": -0.93, "r²SCAN+rVV10": -1.05, "optB88-vdW": -0.97, "RPBE": -0.9, "range": "0.15 eV, 16% of their mean size (0.12 eV without RPBE)", "signs": "agree"}, "rates": {"about": "By transition-state theory, at kT/h over the highest in free energy of the top and the two sides, with no tunnelling, diffusion or count of equivalent paths. Where two fragments meet, a constant is per site, and is to be multiplied by both coverages. The adsorbate's atoms vibrate harmonically on a rigid slab, with imaginary modes and those under 50 cm⁻¹ raised to that, which understates the entropy of what is loosely bound.", "°C": [200, 300, 400], "forward": {"rev-vdW-DF2_zero_point_change_to_the_top_eV": -0.09, "rev-vdW-DF2_prefactor_over_the_top_at_300_°C_per_s": "1.3e+13", "log10_rate_constant_per_s": {"rev-vdW-DF2": [3.5, 5.2, 6.5], "r²SCAN+rVV10": [3.0, 4.8, 6.1], "optB88-vdW": [3.5, 5.3, 6.5], "RPBE": [2.5, 4.4, 5.8], "range": [1.0, 0.9, 0.7], "range_without_RPBE": [0.5, 0.5, 0.4]}}, "backward": {"rev-vdW-DF2_zero_point_change_to_the_top_eV": -0.01, "rev-vdW-DF2_prefactor_over_the_top_at_300_°C_per_s": "6.8e+12", "log10_rate_constant_per_s": {"rev-vdW-DF2": [-7.5, -3.9, -1.4], "r²SCAN+rVV10": [-9.3, -5.4, -2.7], "optB88-vdW": [-7.9, -4.3, -1.7], "RPBE": [-8.1, -4.4, -1.9], "range": [1.8, 1.5, 1.3], "range_without_RPBE": [1.8, 1.5, 1.3]}}}, "in_rev-vdW-DF2": {"apart": {"CH3NCH*": "C to 1 Hf and 1 Si; N to 2 Hf", "CH3N*": "N to 2 Hf and 1 Si", "CH*": "C to 2 Hf and 1 Si"}, "along_the_path": {"before": {"eV_against_the_top_on_the_structures_mesh": -0.66, "parting_C1–N3_Å": 1.48, "bonded": "C to 2 Hf and 1 Si; N to 2 Hf"}, "top": {"eV_against_the_top_on_the_structures_mesh": 0.0, "parting_C1–N3_Å": 2.01, "bonded": "C to 2 Hf and 1 Si; N to 2 Hf and 1 Si"}, "after": {"eV_against_the_top_on_the_structures_mesh": -0.63, "parting_C1–N3_Å": 2.65, "bonded": "C to 2 Hf and 1 Si; N to 2 Hf and 1 Si"}}, "at_the_top": {"bonds_to_the_slab_Å": {"C1–Si(s)": [1.85], "C1–Hf(s)": [2.22, 2.53], "N3–Hf(s)": [2.11, 2.26], "N3–Si(s)": [2.25]}, "own_bonds_Å": {"C1–H2": 1.09, "N3–C4": 1.46, "C4–H5": 1.1, "C4–H6": 1.1, "C4–H7": 1.1}, "bader_charge_e": -2.02, "bader_charges_e": {"C1": -1.25, "H2": 0.06, "N3": -1.2, "C4": 0.32, "H5": 0.03, "H6": 0.01, "H7": 0.01}, "work_function_eV": {"clean": 4.4, "with_it": 4.03}, "d_band_centre_of_the_bonded_atoms_when_clean_eV": 1.4, "largest_move_of_a_slab_atom_Å": 0.41, "wavenumbers_cm-1": "522i 97 167 209 238 290 372 442 587 711 863 1007 1087 1090 1377 1416 1439 2891 2953 2963 3042", "structure_Å": "C1 0.00 0.00 1.02; H2 -0.06 0.10 2.11; N3 -1.86 -0.77 0.86; C4 -2.37 -0.76 2.23; H5 -3.45 -1.01 2.20; H6 -2.27 0.24 2.69; H7 -1.86 -1.50 2.86; Hf(s) -1.73 0.65 -0.70; Hf(s) 1.43 0.90 -0.41; Si(s) 0.09 -1.61 0.11; Hf(s) -2.40 -2.53 -0.45"}}, "run_times": ["a search for a fragment's poses with the learned potential PET-MAD (55 atoms): 252 s on 16 vCPUs (AMD EPYC).", "a search for a step's saddles with the learned potential PET-MAD (55 atoms): 726 s on 16 vCPUs (AMD EPYC).", "rev-vdW-DF2 search for a saddle and its ends in our DFT code, with the learned potential PET-MAD choosing the steps (55 atoms): 593 s on 16 vCPUs (AMD EPYC).", "rev-vdW-DF2 relaxation of a slab in our DFT code (48 atoms): 69 s on 16 vCPUs (Intel Xeon).", "rev-vdW-DF2 single point on a slab in our DFT code, with a search for lower electronic states, 3 runs (48 to 55 atoms): 25 to 248 s each on 16 vCPUs (AMD EPYC, Intel Xeon).", "r²SCAN+rVV10 single point on a slab in our DFT code, with a search for lower electronic states, 2 runs (48 to 55 atoms): 90 to 122 s each on 16 vCPUs (AMD EPYC).", "optB88-vdW single point on a slab in our DFT code, with a search for lower electronic states, 2 runs (48 to 55 atoms): 50 to 85 s each on 16 vCPUs (AMD EPYC).", "RPBE single point on a slab in our DFT code, with a search for lower electronic states, 2 runs (48 to 55 atoms): 24 to 29 s each on 16 vCPUs (AMD EPYC).", "searches for saddles and their ends with a learned potential, and not DFT (55 atoms): 16 s on one shared H100.", "rev-vdW-DF2 force constants of an adsorbate by finite differences in our DFT code, 2 runs (55 atoms): 262 to 350 s each on 16 vCPUs (AMD EPYC, Intel Xeon)."]}